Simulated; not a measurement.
{"formula": "Zr6InBi", "space_group": "Amm2", "property": "Bader charges", "method": {"name": "r²SCAN, with Bader's analysis of the density", "program": "our DFT code", "known_error": "In our tests on over 100 crystals, our DFT code's and VASP's mean charges of an element differed by 0.01 e in the median, and by about 0.3 e at most, in perchlorates, where our DFT code's match a calculation with all the electrons."}, "notes": ["Sites are numbered by element in the order of the structure's list, and are given only where an element's atoms differ by 0.05 e or more.", "A Bader charge is not an oxidation state: in a salt it's usually smaller, and in an alloy it also counts how the atoms share the space.", "Our own script averages the atoms' charges, and gives any maximum of the density on a bond between two like atoms of a non-metal or metalloid to those atoms.", "Electrons between the atoms, as in an electride, count as an atom's unless the density has a maximum there.", "The values leave out spin–orbit coupling."], "caution": "The crystal's structure or ground state is in some doubt; see the notes after the results.", "values": {"mean_charges_e": {"Zr": 0.49, "In": -1.4, "Bi": -1.52}, "charges_of_unlike_sites_e": {"Zr1": 0.53, "Zr2": 0.54, "Zr3": 0.47, "Zr4": 0.45}, "mean_basin_volumes_Å3": {"Zr": 20.3, "In": 28.8, "Bi": 31.6}}, "structure": {"cell": {"a": 5.221, "b": 6.745, "c": 10.358}, "sites": [["Zr", "2a", 0, 0, 0], ["Zr", "2b", 0.5, 0, 0.2604], ["Zr", "4d", 0, 0.2288, 0.7262], ["Zr", "4e", 0.5, 0.228, 0.5352], ["In", "2a", 0, 0, 0.4612], ["Bi", "2b", 0.5, 0, 0.8002]], "relaxed_in": "r²SCAN", "starting_structure": "a calculated one from the Alexandria database"}, "ground_state": {"method": "r²SCAN", "program": "our DFT code", "energy_above_hull_meV_per_atom": 39, "magnetic_order": "none"}, "notes_on_the_results": {"notes": ["The remaining notes are on the crystal's structure and ground state.", "The crystal's relaxation moved far from the starting structure."]}, "run_times": {"this_property": ["Our DFT code, r²SCAN single point with Bader charges (8 atoms, 480 k-points): 43 s on 4 vCPUs (AMD EPYC)."]}}